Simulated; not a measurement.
{"formula": "LaVO4", "space_group": "P2_1/c", "property": "the optical frequencies, with the atoms that move in each", "method": {"name": "lattice dynamics at Γ, starting from the crystal as relaxed in MS2", "program": "VASP 6.6.1", "run_in": "MS2", "as_run": ["VASP calculated the vibrations at Γ from displacements in MS2, for the relaxed crystal."], "in_general": "The harmonic frequencies at the zone centre of the primitive cell are calculated in the ground state's own method and magnetic order, for a metal or an insulator. They leave out the longitudinal shift, anharmonicity and the rest of the zone, so they can't show that a crystal is stable. Against 15 or more crystals' measurements, r²SCAN's and HSE06's highest frequency was typically 2 or 3% off, more if soft. Our DFT code gives the force constants, or VASP the forces on displaced atoms, from which our own scripts take them. The scripts impose the crystal's symmetry and the acoustic sum rule, and find the modes."}, "notes": ["VASP calculated the vibrations at Γ from displacements in MS2, for the relaxed crystal."], "values": {"lowest_optical_vibration_at_Γ_in_cm⁻¹": 67, "highest_vibration_at_Γ_without_the_longitudinal_shift_in_cm⁻¹": 893}, "structure": {"cell": {"a": 6.686, "b": 7.266, "c": 8.359, "beta": 125.49}, "sites": [["La", "4e", 0.1761, 0.1569, 0.2794], ["V", "4e", 0.3135, 0.6653, 0.1987], ["O", "4e", 0.1099, 0.6558, 0.614], ["O", "4e", 0.1806, 0.0018, 0.7549], ["O", "4e", 0.343, 0.6057, 0.0172], ["O", "4e", 0.3897, 0.2209, 0.1188]], "relaxed_in": "MS2", "starting_structure": "a measured one from the Crystallography Open Database"}, "notes_on_the_results": {"notes": ["Optical vibrations at Γ in cm⁻¹, each with the element that has the largest share of its kinetic energy: 67 (72% La), 68 (77% La), 78 (75% La), 89 (75% La), 91 (64% La), 99 (55% O), 102 (86% La), 103 (77% La), 116 (74% La), 118 (61% O), 125 (79% La), 128 (63% O), 136 (67% O), 140 (56% O), 151 (68% O), 153 (55% O), 154 (49% O), 155 (87% O), 162 (35% O), 163 (40% O), 166 (43% O), 184 (49% O), 188 (80% O), 194 (82% O), 197 (57% O), 216 (86% O), 224 (86% O), 224 (75% O), 224 (72% O), 235 (78% O), 247 (80% O), 250 (97% O), 253 (94% O), 287 (88% O), 294 (92% O), 299 (82% O), 305 (95% O), 322 (84% O), 325 (94% O), 343 (95% O), 352 (87% O), 362 (95% O), 364 (95% O), 382 (95% O), 387 (86% O), 388 (89% O), 397 (89% O), 421 (79% O), 425 (94% O), 429 (71% O), 435 (77% O), 436 (95% O), 477 (81% O), 779 (65% O), 781 (66% O), 786 (64% O), 798 (66% O), 801 (65% O), 803 (68% O), 819 (70% O), 831 (71% O), 841 (69% O), 849 (77% O), 849 (69% O), 865 (98% O), 866 (85% O), 880 (98% O), 882 (85% O), 893 (79% O). In a polar crystal these are the transverse frequencies.", "Each element's frequency in cm⁻¹, if one of its atoms moved in every primitive cell, all in step, with the other atoms held, as a root mean square over sites and directions: La 126, V 515 and O 489. The root mean square of all the frequencies at Γ, with the three acoustic ones as zero, is 454 cm⁻¹."]}, "run_times": {"this_calculation": ["VASP, MS2 forces in one displaced cell for Γ phonons, 36 runs (24 atoms, 36 k-points): 9.5 to 89 min each on 16 vCPUs, summing to 19 h."]}}